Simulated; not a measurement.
{"formula": "Rh2IrInB", "space_group": "P4/mmm", "property": "orbital make-up of the electronic states", "method": {"name": "r²SCAN, with Löwdin's projections of the states", "program": "our DFT code", "known_error": "In our tests on 61 crystals, our DFT code and VASP agreed within 0.05 eV on a centre and 1 point on a share nine times in ten, but another choice of orbitals often changes a share by 10 to 60% of itself, and typically moves a centre by 0.1 eV, or by 0.3 for an early metal's d and 0.7 for a metal's p."}, "notes": ["Our DFT code projects the states on free atoms' orbitals, made orthogonal by Löwdin's method, and our own script averages over energy, so counts and shares are approximate.", "A shell's centre is the mean energy of the middle 80% of its filled states, over all its element's atoms, and its marks are the means around their 10% and 90% points. Its count includes its share of the bonds, so a formally empty shell has one too.", "Energies are from the Fermi level, and states are counted down to −12 eV, or −17 for In 5s, In 5p and B 2p. A shell may have gaps between its marks, so its centre is a mean and needn't be a level. Weight in a distant band can pull a mark far out, and the centre too.", "Densities of states are of both spins, and are converged to about 5%, except beside narrow peaks and in dips. Those at the Fermi level are averaged over about 0.1 eV, so beside a steep edge they take in its tail.", "The rest of the states lies in shells that aren't named, such as most elements' outer s, or in no orbital, as between the atoms. Most metals' empty p shells aren't projected on, so their neighbours' counts and shares take in part of that weight.", "These states are calculated without spin–orbit coupling, which would split In 5p and Ir 5d."], "structure": {"cell": {"a": 4.122, "c": 4.11}, "sites": [["Rh", "2e", 0, 0.5, 0.5], ["Ir", "1a", 0, 0, 0], ["In", "1c", 0.5, 0.5, 0], ["B", "1b", 0, 0, 0.5]], "relaxed_in": "r²SCAN", "starting_structure": "a calculated one from the Alexandria database"}, "values": {"filled_shells": {"Rh 4d": {"electrons_per_atom": 8.3, "centre_eV": -2.75, "lower_mark_eV": -5.7, "upper_mark_eV": -0.8}, "Ir 5d": {"electrons_per_atom": 8.0, "centre_eV": -3.03, "lower_mark_eV": -6.1, "upper_mark_eV": -0.8}, "In 5s": {"electrons_per_atom": 1.1, "centre_eV": -6.56, "lower_mark_eV": -7.8, "upper_mark_eV": -2.5}, "In 5p": {"electrons_per_atom": 1.9, "centre_eV": -3.82, "lower_mark_eV": -6.8, "upper_mark_eV": -1.8}, "B 2p": {"electrons_per_atom": 2.4, "centre_eV": -5.16, "lower_mark_eV": -7.4, "upper_mark_eV": -1.9}}, "states_at_the_fermi_level_per_eV_per_atom": 0.6, "mean_states_per_eV_per_atom_in_ranges_from_the_fermi_level": {"−1.5 to 0 eV": 0.92, "−0.3 to 0 eV": 0.51, "0 to 0.3 eV": 0.56, "0 to 1.5 eV": 0.37}, "shares_at_the_fermi_level_percent": {"Rh 4d": 69, "Ir 5d": 29, "B 2p": 1, "In 5p": 1, "the rest": 1}, "states_at_the_fermi_level_per_eV_per_atom_of_its_element": {"Rh 4d": 1.03, "Ir 5d": 0.87, "In 5s": 0.013, "In 5p": 0.018, "B 2p": 0.019}}, "ground_state": {"method": "r²SCAN", "program": "our DFT code", "energy_above_hull_meV_per_atom": 31, "magnetic_order": "none"}, "notes_on_the_results": {"notes": ["Within 1.5 eV of the Fermi level the density of states, per eV and atom and averaged over about 0.1 eV, is highest (1.38) at −1.25 eV. It stays above half of that from −2.48 to −0.58 eV, which reaches beyond those 1.5 eV. Within 1.5 eV of the Fermi level it is lowest (0.093) at +0.60 eV."]}, "run_times": {"this_property": ["Our DFT code, r²SCAN single point with density of states (5 atoms, 9×9×9 k-mesh, 16×16×16 k-mesh for the density of states): 23 s on 4 vCPUs (AMD EPYC)."]}}